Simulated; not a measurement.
{"formula": "InAlSb2", "space_group": "P-4m2", "property": "point defect", "of": {"defect": "Cr on In's site"}, "method": {"name": "r²SCAN+rVV10 supercell at one k-point, searched from several starting structures in PBEsol, corrected for its size, and set against HSE06's band edges", "program": "VASP 6.6.1, with our DFT code for the band edges and the permittivity, and pydefect 0.10.1 for the correction", "known_error": "Twenty-nine levels of Ti to Cu, nearly all in tetrahedral semiconductors, were 0.2 eV from measured ones on average, but both in gaps of over 3.5 eV were 0.8 too high; formation energies were 0.5 eV off for Schottky and Frenkel pairs, nearly all in halides, and a like calculation of neutral oxygen vacancies was 0.8 eV off."}, "notes": ["Charges from +3 to −3 were calculated, in a supercell of 48 atoms whose images lie 11.8 Å apart. There, at one mean-value k-point, away from Γ, VASP relaxed 40 defect structures with PBEsol, and then, with r²SCAN+rVV10, the best at each charge that the defect held. A relaxation stops, often at its first step in the second functional, once it is predicted to gain under 4 meV more in the first or 8 meV in the second, and that gain is counted. One that runs out of steps may have up to 50 meV left. The size correction (after Kumagai and Oba) uses a static permittivity of 13.5 to 13.8 by axis.", "The remaining notes are on the crystal's structure and ground state.", "Without spin–orbit coupling, a narrow gap in r²SCAN+rVV10 of a compound of Sb, Te, Hg or Tl can be too wide as well as too narrow.", "With spin–orbit coupling a gap in r²SCAN+rVV10 is usually too narrow, so it needn't be nearer the real one than the gap without."], "caution": "Some of these results are doubtful; see the notes after them.", "values": {"host_band_gap_eV": 1.26, "stable_charges": [0, -1, -2], "transition_levels": [{"charges": "0/-1", "above_valence_band_eV": 0.53, "below_conduction_band_eV": 0.73}, {"charges": "-1/-2", "above_valence_band_eV": 1.17, "below_conduction_band_eV": 0.09}], "formation_energy_with_fermi_level_at_valence_band_top_eV": {"+1": 1.52, "0": 1.37, "-1": 1.9, "-2": 3.07}, "formation_energy_with_fermi_level_in_mid_gap_eV": 1.27, "growth_for_these_energies": {"favours_the_defect": "most", "chemical_potentials_from_elements_at_0_K_eV": {"Cr": -0.29, "In": -0.4}, "in_equilibrium_with": ["the phases into which the crystal would decompose, in its place", "solid InSb from the Materials Project", "solid CrSb from the Materials Project"]}, "unpaired_electrons": {"0": 3, "-1": 4, "-2": 5}, "capture_of_a_carrier": {"charge_before": 0, "captures": "electron", "zero_phonon_line_eV": 0.73, "relaxation_energy_eV": 0.1, "mean_phonon_energy_meV": null, "huang_rhys_factor": null, "classical_barrier_to_nonradiative_capture_eV": null, "emission_peak_if_radiative_eV": 0.63, "emission_width_at_300_K_eV": 0.17}}, "structure": {"cell": {"a": 4.476, "c": 6.34}, "sites": [["In", "1a", 0, 0, 0], ["Al", "1c", 0.5, 0.5, 0.5], ["Sb", "2g", 0, 0.5, 0.2669]], "relaxed_in": "r²SCAN+rVV10", "starting_structure": "a calculated one from the Materials Project"}, "ground_state": {"method": "r²SCAN+rVV10", "program": "our DFT code", "energy_above_hull_meV_per_atom": 8, "magnetic_order": "none"}, "notes_on_the_results": {"notes": ["Aligned by the mean electrostatic potential, HSE06's valence-band top lies 0.16 eV below r²SCAN+rVV10's, and its conduction-band bottom 0.10 eV above r²SCAN+rVV10's, whose gap is 0.99 eV with the supercell's settings. These values leave out spin–orbit coupling, which narrows the ground state's gap by 0.22 eV. Unless it is said below, a deep level stays put while those edges move, so its depth changes by that edge's shift.", "No positive state was found to be stable in the gap (though the crossing (+1/0) lies only 0.15 eV inside the valence band).", "At a charge of 0, with three unpaired electrons and 85% of the atoms' spin on one Cr, it has 4 Sb at 2.68 Å, where In had 4 Sb at 2.81 Å. At a charge of −1, with four unpaired electrons and 90% of the atoms' spin on one Cr, it has 4 Sb at 2.68 to 2.71 Å, where In had 4 Sb at 2.81 Å. At a charge of −2, with five unpaired electrons and 90% of the atoms' spin on one Cr, it has 4 Sb at 2.69 Å, where In had 4 Sb at 2.81 Å.", "These energies put the crystal 6 meV per atom above its competing phases of other formulas, which is within the functional's error, so it is taken as level with them, which narrows the chemical potentials' range or fixes them.", "At a charge of 0 the defect can capture an electron from the conduction-band bottom, which frees 0.73 eV. The atoms then move, by 2.6 amu^½ Å in mass-weighted distance, and give 0.10 eV to phonons, so the emission peaks at 0.63 eV. Of that relaxation, 0.02 eV is the correction for the cell's size, mostly for the ions' polarisation beyond it. The motion and its forces are only those within the cell. They relax too little within the cell for the phonons' energy to be told from noise, but by a classical estimate the band is 0.17 eV wide at half its height at 300 K. As it came, that energy is 22 meV, for a Huang–Rhys factor of 4.5, which is only for information. The two states' parabolas cross 0.99 eV up, which is the classical barrier to capture without light. Any error in HSE06's gap passes into these energies. This isn't the light of a transition within Cr's own d or f shells, which wasn't calculated. With so little relaxation the barrier can't be told from noise either. In our tests in GaN, this method's emission peaks were 0.15 to 0.9 eV too low.", "At a charge of +1 at least one starting structure didn't settle, or rearranged the whole cell, and is left out. Where Cr has a partly filled d or f shell, its levels are less sure, since r²SCAN misplaces such a shell. That near the conduction-band bottom, and at so high a charge, (−1/−2) may not lie in the gap at all, given the error of the correction for the cell's size.", "These numbers aren't settled, and are only for information. With the Fermi level at the valence-band top, the formation energy came out at 4.19 eV at a charge of +3.", "With the Fermi level at the valence-band top, the formation energy is 7.26 eV at a charge of −3. By these runs that charge is never stable, and in a larger cell the defect may not keep it.", "The level (−1/−2) lies inside r²SCAN's own conduction band, and would leave the gap if it moved with that edge to HSE06's. Only the nearest neighbours are listed, so longer bonds may be left out.", "The remaining notes are on the crystal's structure and ground state.", "The crystal lies 8 meV per atom above another structure of this formula, one from Alexandria in space group I-42d."]}, "run_times": {"this_property": ["Our DFT code, r²SCAN single point, 2 runs (4 atoms): 3 s (294 k-points) and 6 s (72 k-points) on 4 vCPUs.", "Our DFT code, r²SCAN single point with band energies, 3 runs (4 atoms): from 4 s (245 k-points, bands at 4 k-points) to 13 s (72 k-points, bands at 66 k-points) on 4 vCPUs (Intel Xeon), summing to 27 s.", "Our DFT code, HSE06 single point with band energies (4 atoms, 108 k-points, bands at 2 k-points): 17 s on 16 vCPUs (AMD EPYC).", "Our DFT code, r²SCAN DFPT Γ-point phonons, permittivity and Born charges with their ground state (4 atoms, 245 k-points, further k-points of its own for the field's response): 78 s on 4 vCPUs (Intel Xeon Platinum 8488C).", "pydefect, finite-size charge corrections, 45 runs: 2 to 3 s each on 4 vCPUs (AMD EPYC), summing to 1.9 min.", "Its runs, timed or not, include those on the perfect crystal, and any on an element, but not those behind its hull of competing phases."]}}